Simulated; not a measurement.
{"formula": "AlTi4N3", "space_group": "P6_3/mmc", "property": "the elastic constants, and the bulk, shear and Young's moduli, in HSE06", "method": {"name": "small strains in HSE06, starting from the crystal as relaxed in HSE06", "program": "dft", "run_in": "HSE06", "as_run": ["The DFT code strained the relaxed crystal in HSE06. Its stresses are corrected for a coarse k-mesh by runs of r²SCAN. r²SCAN has next to no gap there, so a second coarse mesh checks that correction."], "in_general": "The crystal is relaxed in HSE06, with D3 dispersion if its ground state is in HSE06+D3 or has layers, chains or molecules, and strained slightly along each independent direction, in its magnetic order. Each cell's atoms are relaxed on a coarse k-mesh, and r²SCAN's change of stress on a fine one corrects for that, except in magnetic, correlated or nearly gapless insulators. The moduli are Hill's means at 0 K. The DFT code relaxes the crystal and each strained cell's atoms, and gives the stresses. Our own scripts combine them and fit the constants."}, "values": {"bulk_modulus_in_HSE06_in_GPa": 223, "shear_modulus_in_HSE06_in_GPa": 169, "Young's_modulus_in_HSE06_in_GPa": 405}, "structure": {"cell": {"a": 2.964, "c": 23.28}, "sites": [["Al", "2c", "1/3", "2/3", 0.25], ["Ti", "4e", 0, 0, 0.1542], ["Ti", "4f", "1/3", "2/3", 0.0539], ["N", "2a", 0, 0, 0], ["N", "4f", "1/3", "2/3", 0.6051]], "relaxed_in": "HSE06", "starting_structure": "a measured one from the Crystallography Open Database"}, "notes_on_the_results": {"notes": ["The DFT code strained the relaxed crystal in HSE06. Its stresses are corrected for a coarse k-mesh by runs of r²SCAN. r²SCAN has next to no gap there, so a second coarse mesh checks that correction.", "Elastic constants in GPa (atoms relaxed under strains of about 2%, x along a and y in the plane of a and b): C₁₁ = 455, C₁₂ = 118, C₁₃ = 113, C₃₃ = 409, C₄₄ = 177.", "A polycrystal, by Hill's mean: bulk modulus 223 GPa, shear modulus 169 GPa, Young's modulus 405 GPa, Poisson's ratio 0.20.", "With 162 k-points on the coarse mesh in place of 64, the bulk and shear moduli are 223 and 170 GPa, and single strains' stiffnesses move by up to 2%.", "Held at HSE06's lattice and not its own, and with its atoms relaxed, r²SCAN gives a bulk modulus of 228 GPa and a shear modulus of 170 GPa."], "on_the_method": {"caveats": ["With 162 k-points on the coarse mesh in place of 64, the bulk and shear moduli are 223 and 170 GPa, and single strains' stiffnesses move by up to 2%."]}}, "run_times": {"this_calculation": ["r²SCAN relaxation in a fixed cell for the elastic constants, 5 runs (16 atoms, 1,083 k-points, 5 steps): 21 to 68 s each on 16 vCPUs (AMD EPYC), summing to 3.5 min.", "HSE06 relaxation in a fixed cell for the elastic constants, 4 runs (16 atoms, 64 k-points): from 1.8 min (5 steps) to 5.6 min (6 steps) on 16 vCPUs, summing to 14 min.", "r²SCAN single point for the elastic constants, 8 runs (16 atoms): from 5 s (64 k-points) to 13 s (162 k-points) on 4 vCPUs (AMD EPYC), summing to 65 s.", "r²SCAN single point for the elastic constants, 4 runs (16 atoms, 1,083 k-points): 10 to 21 s each on 16 vCPUs, summing to 65 s.", "HSE06 single point for the elastic constants, 4 runs (16 atoms, 162 k-points): 55 s to 7.8 min each on 16 vCPUs, summing to 13 min.", "Together these used 8.5 vCPU-hours."]}}